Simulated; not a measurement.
{"formula": "K6OTe2", "space_group": "P-3m1", "property": "refractive index and optical absorption", "method": {"name": "r²SCAN+rVV10 by independent particles, moved to HSE06's gap, without excitons, local fields, phonons or spin–orbit coupling", "program": "dft", "known_error": "In our tests on 54 crystals with direct gaps over 1.2 eV, it missed the refractive index measured below the gap by 3% on average, while Abbe numbers were about a quarter too high, and absorption near the edge was often only half the measured."}, "notes": ["If p, d or f levels of Te form a band edge, spin–orbit coupling mixes them, which can shrink the spread between polarisations.", "The onsets share the error of HSE06's gap. In our tests on 150 semiconductors to which it gave 1 to 4 eV, HSE06 missed the measured gap by 0.3 eV on average, and was up to about 1 eV too narrow in ionic ones.", "The remaining notes are on the crystal's structure and ground state.", "The gap in r²SCAN+rVV10 is typically 20 to 30% too narrow, by our tests."], "caution": "Some of these results are doubtful; see the notes after them.", "structure": {"cell": {"a": 7.495, "c": 5.884}, "sites": [["K", "6i", 0.1707, 0.8293, 0.2237], ["O", "1a", 0, 0, 0], ["Te", "2d", "1/3", "2/3", 0.7318]], "relaxed_in": "r²SCAN+rVV10", "starting_structure": "a calculated one from the Alexandria database"}, "values": {"refractive_index_at_long_wavelengths": 1.93, "electronic_permittivity": 3.74, "refractive_index_at_589_nm": 2.04, "refractive_index_at_589_nm_by_polarisation": {"across c": 2.03, "along c": 2.06}, "birefringence_at_long_wavelengths": 0.024, "birefringence_at_589_nm": 0.033, "abbe_number": null, "onset_of_direct_absorption_at_1_per_μm_eV": 2.71, "onset_above_band_gap_eV": 0.05, "onset_of_direct_absorption_at_10_per_μm_eV": 3.5, "direct_absorption_at_589_nm_per_μm": 0, "efficiency_of_an_ideal_solar_cell_0.5_μm_thick_by_direct_absorption_percent": 8.2}, "ground_state": {"method": "r²SCAN+rVV10", "program": "dft", "energy_above_hull_meV_per_atom": 0, "magnetic_order": "none"}, "notes_on_the_results": {"notes": ["Every transition is moved up by 0.66 eV, which makes the least direct gap 2.65 eV, as in HSE06. That is also its band gap.", "The transition across r²SCAN+rVV10's least direct gap, at Γ, is allowed: its Kane energy 2|p|²/m is 1.52 eV, as a mean over polarisations (2.3 across c and 0.00 along c). That is summed over the 2 transitions within about 0.03 eV of the lowest.", "Some polarisation reaches 1 per μm at 2.68 eV, and at 2.96 eV all of them do, a spread of 0.28 eV. By axis, it is first reached at 2.68 eV across c and 2.96 eV along c.", "Up to 10 eV, the mean ε₂, smoothed by 0.1 eV, has peaks of 1.9 at 3.7 eV, 1.3 at 4.2 eV and 8.9 at 5.7 eV.", "The mean index rises by 0.1123 from 656 to 486 nm, for an Abbe number of 9.3, which doesn't count, since the crystal absorbs at or near those wavelengths.", "Sunlight (AM1.5G) offers 4.5 mA/cm² above the band gap of 2.65 eV, of which a film 500 nm thick on a mirror, with no reflection at its front, absorbs 3.8. With only the radiative loss of a perfect absorber with that gap, a film's efficiency would be 8.2%.", "Spin–orbit coupling, which is left out, narrows the least direct gap by 0.16 eV, and may move the onsets by as much."]}, "run_times": {"this_property": ["HSE06 single point with band energies (9 atoms, 36 k-points, bands at 3 k-points): 8 s on 16 vCPUs (AMD EPYC).", "r²SCAN+rVV10 single point with independent-particle optics (9 atoms, 80 k-points, 96 bands, k·p interpolation between the k-points): 42 s on 4 vCPUs (Intel Xeon).", "r²SCAN+rVV10 single point with independent-particle optics (9 atoms, 80 k-points, 1 k-point for the optics, 18 empty bands): 28 s on 4 vCPUs (Intel Xeon).", "Together these used 6.8 vCPU-minutes."]}}